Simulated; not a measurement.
{"formula": "La2ScSb3", "space_group": "C2/m", "property": "Bader charges", "method": {"name": "r²SCAN+rVV10, with Bader's analysis of the density", "program": "our DFT code", "known_error": "In our tests on over 100 crystals, our DFT code's and VASP's mean charges of an element differed by 0.01 e in the median, and by about 0.3 e at most, in perchlorates, where our DFT code's match a calculation with all the electrons."}, "notes": ["A Bader charge is not an oxidation state: in a salt it's usually smaller, and in an alloy it also counts how the atoms share the space.", "Our own script averages the atoms' charges, and gives any maximum of the density on a bond between two like atoms of a non-metal or metalloid to those atoms.", "Electrons between the atoms, as in an electride, count as an atom's unless the density has a maximum there.", "The values leave out spin–orbit coupling."], "structure": {"cell": {"a": 7.745, "b": 13.417, "c": 7.73, "beta": 109.65}, "sites": [["La", "2a", 0, 0, 0], ["La", "2d", 0, 0.5, 0.5], ["La", "4g", 0, 0.3379, 0], ["Sc", "4h", 0, 0.1683, 0.5], ["Sb", "4i", 0.2268, 0, 0.7277], ["Sb", "8j", 0.248, 0.1742, 0.2669]], "relaxed_in": "r²SCAN+rVV10", "starting_structure": "a calculated one from the Alexandria database"}, "values": {"mean_charges_e": {"La": 1.56, "Sc": 1.61, "Sb": -1.58}, "mean_basin_volumes_Å3": {"La": 23.9, "Sc": 13.2, "Sb": 42.7}}, "ground_state": {"method": "r²SCAN+rVV10", "program": "our DFT code", "energy_above_hull_meV_per_atom": 49, "magnetic_order": "none"}, "run_times": {"this_property": ["Our DFT code, r²SCAN+rVV10 single point with Bader charges (12 atoms, 294 k-points): 36 s on 16 vCPUs (AMD EPYC)."]}}